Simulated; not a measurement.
{"formula": "Sn3(PO4)F3", "space_group": "R3", "property": "spin–orbit splittings at the band edges", "method": {"name": "r²SCAN with spin–orbit coupling", "program": "dft", "known_error": "In our tests on 11 semiconductors with no atom heavier than tellurium, r²SCAN's split-off energies were typically 5% under the measured ones (in Carrier and Wei, arXiv:cond-mat/0403409), while its gaps are usually too narrow, and its spin splittings have had only one test against measurement (Sakano et al., arXiv:1205.3005)."}, "notes": ["The bands, and so the gap, were made self-consistent with spin–orbit coupling, with no atom moved.", "Coordinates of k are in the reciprocal axes of the conventional cell.", "The remaining notes are on the crystal's structure and ground state.", "The gap in r²SCAN is typically 20 to 30% too narrow, by our tests."], "values": {"r²SCAN_gap_without_the_coupling_eV": 4.28, "r²SCAN_gap_with_the_coupling_eV": 4.24, "valence_top_at": "near k = (0.03, 0, 0.11)", "conduction_bottom_at": "near k = (0.33, 0.62, 0.43)", "valence_spin_splitting_meV": 2, "conduction_spin_splitting_meV": 51}, "measured": ["Measured: band gap 4.31 eV (powder, 295 K, diffuse reflectance).", "Measured: optical gap 4.31 eV (at room temperature, by diffuse reflectance, on a powder)."], "structure": {"cell": {"a": 11.956, "c": 4.64}, "sites": [["Sn", "9b", 0.0962, 0.5487, 0], ["P", "3a", 0, 0, 0.8362], ["O", "3a", 0, 0, 0.5008], ["O", "9b", 0.0554, 0.1405, 0.9357], ["F", "9b", 0.1316, 0.3967, 0.0546]], "relaxed_in": "r²SCAN", "starting_structure": "a calculated one from the Open Quantum Materials Database"}, "ground_state": {"method": "r²SCAN", "program": "dft", "energy_above_hull_meV_per_atom": 0, "magnetic_order": "none"}, "notes_on_the_results": {"notes": ["Without the coupling, neither edge is a threefold level that lies clear of the other bands, so no split-off energy is given.", "Spins at the valence edge: the band's two branches lie 1.9 meV apart. The edge lies 0.151 Å⁻¹ from Γ, where time reversal makes them meet, and 37 meV higher than the band there. That is more than the splitting, so the edge has been moved by something else, and no linear coefficient describes it.", "Spins at the conduction edge: the band's two branches lie 51 meV apart, with their spins roughly along [3 −1 2]. The edge is a valley away from the k-points at which time reversal makes them meet, so it has no linear coefficient. Of such points the band comes nearest to the edge at the zone-boundary point k = (0.5, 0.5, 0), 10 meV higher, near which its branches part by 2αk, with α of 0.28 eV Å roughly along [3 2 1], 0.07 roughly along [0 0 1], and next to nothing at right angles to both.", "The remaining notes are on the crystal's structure and ground state.", "The crystal's relaxation began in space group P1 with 11 atoms in the primitive cell, and ended within 0.03 Å of the higher symmetry of space group R3."]}, "run_times": {"this_property": ["r²SCAN+SOC single point with band energies (11 atoms, 54 k-points, with a search for the band edges over many further k-points): 36 s on 16 vCPUs (AMD EPYC)."]}}